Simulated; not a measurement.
{"formula": "Mg3Zr5", "space_group": "Cmmm", "property": "relaxed structure and formation energy", "method": {"name": "r²SCAN", "program": "dft", "known_error": "On alloys and other crystals with few anions or none in our tests, it missed measured formation enthalpies by 0.05 eV per atom and volumes by 1.5% on average. Its competing phases and elements may have used any of our builds. Put on one zero, their energies agreed within 0.13 meV per atom in nine of ten, but about one magnetic run in fifty ended in another state."}, "notes": ["The hull is built from a list of measured and predicted phases of these elements, in the same method. Most of those were relaxed by a learned potential and then loosely by DFT, which in a few left the potential's cell as it was.", "In our tests the cohesive energies of 22 transition metals missed by 0.4 eV per atom on average, and a compound carries its elements' errors in proportion.", "The states at the Fermi level are averaged over about 0.1 eV.", "A label such as Mg1 counts that element's sites, in the structure's order.", "The formation energy is relative to hcp Mg and ω-Zr (lower in r²SCAN than its usual form)."], "caution": "Some of these results are doubtful; see the notes after them.", "structure": {"cell": {"a": 8.314, "b": 9.606, "c": 4.486}, "sites": [["Mg", "2a", 0, 0, 0], ["Mg", "4h", 0.2265, 0, 0.5], ["Zr", "2b", 0.5, 0, 0], ["Zr", "4e", 0.25, 0.25, 0], ["Zr", "4j", 0, 0.2823, 0.5]], "relaxed_in": "r²SCAN", "before_relaxation": {"source": "a calculated one from the Alexandria database", "space_group": "Cmmm", "cell": {"a": 8.399, "b": 9.546, "c": 4.477}, "sites": [["Mg", "2a", 0, 0, 0], ["Mg", "4h", 0.2285, 0, 0.5], ["Zr", "2b", 0.5, 0, 0], ["Zr", "4e", 0.25, 0.25, 0], ["Zr", "4j", 0, 0.2801, 0.5]]}}, "values": {"formation_energy_eV_per_atom": 0.071, "energy_above_hull_meV_per_atom": 88, "cohesive_energy_eV_per_atom": 4.13, "band_gap_eV": 0.0, "states_at_fermi_level_per_eV_per_atom": 1.05, "unenhanced_sommerfeld_coefficient_mJ_per_K2_per_mol_of_atoms": 2.46, "density_g_per_cm3": 4.9, "volume_Å3_per_atom": 22.39, "magnetic_order": "antiferromagnetic", "kind_of_order_is_decided_in_this_method": true, "net_moment_μB_per_formula_unit": 0.0, "dimensions_of_bonding": 3, "is_polar": false, "nearest_neighbours_Å": {"Mg–Mg": 2.93, "Zr–Zr": 3.07}, "neighbours": {"Mg1": "4 Mg at 2.93 Å and 8 Zr (4 at 3.18 and 4 at 3.52 Å) [cuboctahedron]", "Mg2": "2 Mg at 2.93 Å and 10 Zr at 3.09 to 3.30 Å", "Zr1": "8 Zr (4 at 3.07 and 4 at 3.18 Å) and 4 Mg at 3.19 Å [cuboctahedron]", "Zr2": "6 Zr (4 at 3.07 and 2 at 3.18 Å) and 6 Mg (2 at 3.18 and 4 at 3.29 Å) [cuboctahedron]", "Zr3": "6 Zr at 3.07 Å and 6 Mg (2 at 3.09, 2 at 3.30 and 2 at 3.52 Å) [cuboctahedron]"}, "lowest_mixture_of_other_formulas": [{"formula": "MgZr", "space_group": "P4/nmm", "share_of_atoms": 0.75, "formation_energy_eV_per_atom": -0.023, "structure_is_from": "OQMD"}, {"formula": "Zr", "share_of_atoms": 0.25}], "energy_above_that_mixture_meV_per_atom": 88}, "notes_on_the_results": {"notes": ["DFT reaches this structure both by itself and after a learned potential has taken the relaxation's first steps. No distortion of lower symmetry was looked for, except any that an order of spins or orbitals brings, so the crystal may be unstable against one.", "Another structure of this formula, one from Alexandria in space group Pmm2, lies 34 meV per atom below the crystal. That structure has a formation energy of 0.037 eV per atom and 23.0 Å³ per atom, and is listed with 8 atoms in its primitive cell. On its own mesh of k-points, that structure's gap is zero in r²SCAN.", "DFT often gives a metal weak moments that the real one lacks, so this one's may not be real."]}, "run_times": {"relaxation_and_ground_state": ["The learned potential PET-MAD, first guess at the structure, which DFT may not use (8 atoms): 15 s on 4 vCPUs (Intel Xeon).", "r²SCAN single point, 11 runs (8 atoms): from 7 s (192 k-points, light settings) to 63 s (200 k-points, spin-polarised, light settings) on 4 vCPUs (Intel Xeon), summing to 3.5 min.", "r²SCAN single point, 6 runs (16 atoms, spin-polarised): from 9 s (96 k-points, light settings) to 34 s (256 k-points) on 16 vCPUs (Intel Xeon), summing to 1.9 min.", "r²SCAN relaxation, 2 runs (8 atoms, 216 k-points): 7 s (2 steps) and 13 s (10 steps) on 16 vCPUs (Intel Xeon).", "r²SCAN relaxation (8 atoms, 90 k-points, 2 steps): 7 s on 4 vCPUs (Intel Xeon).", "r²SCAN single point with band energies (16 atoms, 256 k-points, bands at 153 k-points, spin-polarised): 92 s on 16 vCPUs (Intel Xeon).", "Together these used 76 vCPU-minutes."]}}